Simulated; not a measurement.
{"formula": "In7Sn3Bi2", "space_group": "P2/m", "property": "Bader charges", "method": {"name": "r²SCAN, with Bader's analysis of the density", "program": "our DFT code", "known_error": "In our tests on over 100 crystals, our DFT code's and VASP's mean charges of an element differed by 0.01 e in the median, and by about 0.3 e at most, in perchlorates, where our DFT code's match a calculation with all the electrons."}, "notes": ["Sites are numbered by element in the order of the structure's list, and are given only where an element's atoms differ by 0.05 e or more.", "A Bader charge is not an oxidation state: in a salt it's usually smaller, and in an alloy it also counts how the atoms share the space.", "Our own script averages the atoms' charges, and gives any maximum of the density on a bond between two like atoms of a non-metal or metalloid to those atoms.", "Electrons between the atoms, as in an electride, count as an atom's unless the density has a maximum there.", "The values leave out spin–orbit coupling.", "The remaining notes are on the crystal's structure and ground state.", "r²SCAN puts grey tin, the reference for Sn, about 0.1 eV per atom too far below white tin, the metal (against the real difference in Mehl et al., arXiv:2010.07168). So a metal's formation energy can be about 0.1 eV too high for each Sn atom, as our fit to measured intermetallics also finds, with a wide scatter. That changes its energy above the hull only where elemental Sn is a competing phase."], "caution": "The crystal's structure or ground state is in some doubt; see the notes after the results.", "structure": {"cell": {"a": 5.904, "b": 3.243, "c": 17.704, "beta": 87.72}, "sites": [["In", "1a", 0, 0, 0], ["In", "2n", 0.2133, -0.5, 0.8455], ["In", "2m", 0.2848, 0, 0.1558], ["In", "2n", 0.2516, 0.5, 0.4853], ["Sn", "1e", 0.5, 0.5, 0], ["Sn", "2m", 0.2678, 0, 0.3296], ["Bi", "2n", 0.233, 0.5, 0.6691]], "relaxed_in": "r²SCAN", "starting_structure": "a calculated one from the Alexandria database"}, "values": {"mean_charges_e": {"In": 0.06, "Sn": -0.05, "Bi": -0.13}, "charges_of_unlike_sites_e": {"Sn1": -0.11, "Sn2": -0.02}, "mean_basin_volumes_Å3": {"In": 26.9, "Sn": 28.4, "Bi": 32.5}}, "ground_state": {"method": "r²SCAN", "program": "our DFT code", "energy_above_hull_meV_per_atom": 103, "magnetic_order": "none"}, "notes_on_the_results": {"notes": ["The remaining notes are on the crystal's structure and ground state.", "Started from a learned potential's guess instead, DFT relaxes the crystal into another form, with space group P2/m and 28.37 Å³ per atom, which is 4 meV per atom lower."]}, "run_times": {"this_property": ["Our DFT code, r²SCAN single point with Bader charges (12 atoms, 252 k-points): 18 s on 16 vCPUs (AMD EPYC)."]}}